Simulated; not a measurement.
{"formula": "Tl2SiSe3", "space_group": "P-1", "property": "large polarons", "method": {"name": "r²SCAN+rVV10, by Fröhlich's model and Feynman's solution of it, from the band masses, the Born charges and the vibrations at Γ, with the response to a field in r²SCAN", "program": "dft", "known_error": "In our tests on six simple semiconductors and halides, the electrons' coupling lay within 20% of the value that follows from measurements in five (listed by Devreese, arXiv:cond-mat/0004497) and was half of it in CuCl (whose measured phonon we took from memory), and holes, edges of d or f bands and compounds of Pb, Bi or Po weren't tested."}, "notes": ["Spin–orbit coupling is left out. Where an edge is made of the levels of Tl or Se, other than s levels, it can change that carrier's mass severalfold, and the other values change with the mass.", "Masses are in electron masses, at the polar phonons' energy from each band edge, and α is the Fröhlich coupling. The model leaves out short-range forces, which can trap a carrier whatever its α.", "Here k is in the reciprocal vectors of the cell that is given.", "The remaining notes are on the crystal's structure and ground state.", "The gap in r²SCAN+rVV10 is typically 20 to 30% too narrow, by our tests."], "caution": "Some of these results are doubtful; see the notes after them.", "structure": {"cell": {"a": 6.802, "b": 6.878, "c": 8.693, "alpha": 111.47, "beta": 91.04, "gamma": 112.92}, "sites": [["Tl", "2i", 0.0598, 0.3888, 0.1686], ["Tl", "2i", 0.3216, 0.2461, 0.6048], ["Si", "2i", 0.4537, 0.0681, 0.1814], ["Se", "2i", 0.1145, 0.984, 0.2299], ["Se", "2i", 0.2849, 0.7407, 0.59], ["Se", "2i", 0.4733, 0.7358, 0.9947]], "relaxed_in": "r²SCAN+rVV10", "starting_structure": "a calculated one from the Materials Project"}, "values": {"electron_frohlich_coupling": null, "electron_polaron_binding_meV": null, "electron_polaron_mass_m_e": null, "hole_frohlich_coupling": null, "hole_polaron_binding_meV": null, "hole_polaron_mass_m_e": null, "mean_longitudinal_polar_phonon_meV": null}, "ground_state": {"method": "r²SCAN+rVV10", "program": "dft", "energy_above_hull_meV_per_atom": 0, "magnetic_order": "none"}, "notes_on_the_results": {"notes": ["A polar vibration is so soft that the coupling depends on small errors in the forces. The lowest polar one lies at 28 cm⁻¹, and its kinetic energy is 91% Tl. Adding (2.5 meV)² to the square of each vibration's energy changes the coupling by more than our limit of 8%.", "ε∞ is 7.50 and ε₀ is 19.5, and 1/ε∞ − 1/ε₀, as a mean over directions, is 0.0813. The longitudinal polar modes that screen most lie between 7 and 49 meV. One mean stands for them only roughly. Of all this, only ε∞ counts as a value.", "Electrons, at a point near k = (0.23, 0.04, −0.53): the conductivity mass is 0.43, and α uses ⟨√m⟩² = 0.47. Summed over the polar modes, α is 1.92, and with a mean phonon of 13 meV the length √(ħ/2mω) is 25.1 Å. The polaron is bound by 25.2 meV, and its mass is 0.65. By direction and band, the masses run from about 0.24 to 0.85 or more, so one mass stands for them only roughly. Another valley at Γ, 0.12 eV further from the gap, is left out. None of these numbers for the electrons counts as a value, since they rest on that soft vibration.", "Holes, at a point near k = (0.59, −0.43, 0.03): the conductivity mass is 0.68, and α uses ⟨√m⟩² = 0.80. Summed over the polar modes, α is 2.40, and with a mean phonon of 13 meV the length √(ħ/2mω) is 19.1 Å. The polaron is bound by 32.4 meV, and its mass is 1.3. With the band's anisotropy, the coupling is taken to add to the polaron's mass as α = 2.98 would in a round band. By direction and band, the masses run from about 0.40 to 3.1 or more, so one mass stands for them only roughly. None of these numbers for the holes counts as a value, since they rest on that soft vibration."]}, "run_times": {"this_property": ["r²SCAN+rVV10 finite-difference Γ-point phonons with their ground state (12 atoms, 48 k-points): 2.6 min on 16 vCPUs (AMD EPYC 9R14).", "r²SCAN DFPT permittivity and Born charges with their ground state (12 atoms, 48 k-points, further k-points of its own for the field's response): 3.3 min on 4 vCPUs (Intel Xeon 6975P-C).", "r²SCAN+rVV10 single point with band energies, 2 runs (12 atoms, 36 k-points, bands at 393 k-points): 25 to 26 s each on 16 vCPUs.", "r²SCAN+rVV10 single point with band energies, 5 runs (12 atoms, 36 k-points): from 9 s (bands at 1 k-point) to 17 s (bands at 29 k-points) on 4 vCPUs, summing to 64 s.", "Together these used 72 vCPU-minutes."]}}